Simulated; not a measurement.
{"formula": "Rb4CrNp3S8", "space_group": "R-3m", "property": "electric field gradients and quadrupole couplings", "method": {"name": "r²SCAN+rVV10", "program": "dft", "known_error": "In our tests on 74 crystals, none a known magnet or with a U, 83 quadrupole couplings lay typically 10% from the measured ones, but small ones can be far off, and in four salts with nearly degenerate d orbitals Fe's Mössbauer splittings were mostly 1.6 to 3 times too large."}, "notes": ["The gradients are for atoms at rest. Vzz is the tensor's principal value of largest size. A coupling is the size of eQVzz/h, for the isotope's tabulated quadrupole moment Q (Stone, IAEA, INDC(NDS)-0833, 2021). A site's number counts its element's sites in the structure's order.", "Spin–orbit coupling is left out, which can move the gradients at and beside Np. In our tests it moved some heavy elements' by next to nothing, and Bi's in Bi₂Se₃ by over half.", "The gradients are those of the magnetic state, whose order, uneven filling of the orbitals or slight distortion can give a site a gradient or an asymmetry that the structure's symmetry forbids. Where it makes a site's atoms differ, the largest is given. An NQR line leaves out the hyperfine field of that order, which would split it.", "The remaining notes are on the crystal's structure and ground state.", "A partly filled 5f shell has several states in r²SCAN, and a calculation can end in one that is up to 0.1 eV per atom above the lowest, with another gap and another ranking of the magnetic orders.", "The ground state's moments on neptunium are the spins alone, without the orbital moments that spin–orbit coupling brings. The real moments on neptunium, and their order, may be quite different, or they may vanish.", "r²SCAN puts the filled 5f levels of neptunium too high and the empty ones too low, which can close a gap, and then makes its magnetic order unreliable.", "r²SCAN+rVV10 can give a metal moments that are too large, or that the real one lacks, and can choose the wrong order."], "caution": "Some of these results are doubtful; see the notes after them.", "values": {"sites": {"Rb1": {"Vzz_1e21_V_per_m2": -5.84, "asymmetry": 0.0, "Vzz_axis": "along c", "isotope": "87Rb", "quadrupole_coupling_size_MHz": 18.9, "highest_NQR_line_MHz": 9.43}, "Rb2": {"Vzz_1e21_V_per_m2": -7.88, "asymmetry": 0.26, "Vzz_axis": "along c", "isotope": "87Rb", "quadrupole_coupling_size_MHz": 25.4, "highest_NQR_line_MHz": 12.9}, "Cr": {"Vzz_1e21_V_per_m2": -0.52, "asymmetry": 0.0, "isotope": "53Cr", "quadrupole_coupling_size_MHz": 1.89, "highest_NQR_line_MHz": 0.945}, "Np": {"Vzz_1e21_V_per_m2": null}, "S1": {"Vzz_1e21_V_per_m2": 1.18, "asymmetry": 0.0, "isotope": "33S", "quadrupole_coupling_size_MHz": 1.97, "highest_NQR_line_MHz": 0.987}, "S2": {"Vzz_1e21_V_per_m2": 6.4, "asymmetry": 0.15, "isotope": "33S", "quadrupole_coupling_size_MHz": 10.7, "highest_NQR_line_MHz": 5.39}}}, "structure": {"cell": {"a": 8.061, "c": 22.874}, "sites": [["Rb", "3a", 0, 0, 0], ["Rb", "9e", 0.5, 0, 0], ["Cr", "3b", 0, 0, 0.5], ["Np", "9d", 0.5, 0, 0.5], ["S", "6c", 0, 0, 0.2339], ["S", "18h", 0.1566, 0.8434, 0.563]], "relaxed_in": "r²SCAN+rVV10", "starting_structure": "a calculated one from the Alexandria database"}, "ground_state": {"method": "r²SCAN+rVV10", "program": "dft", "energy_above_hull_meV_per_atom": 50, "magnetic_order": "ferromagnetic", "kind_of_order_is_decided_in_this_method": false}, "notes_on_the_results": {"notes": ["In 10²¹ V/m², Vzz comes out as +15.8 (asymmetry 0.27) at Np. That isn't given as a value, since the f shell may be partly filled, and this calculation can't be relied on for which of its orbitals are filled.", "At Cr, S1 and S2, a coarser mesh of k-points may change the gradient by up to a quarter, or by 0.04 × 10²¹ V/m² where it is small.", "The remaining notes are on the crystal's structure and ground state.", "The magnetic order is undecided, since the lowest states are too close to rank with confidence.", "The Cr ions lie on a symmetry axis and, by a rough count from the net moment, may have their d level partly filled, and no run started from a Jahn–Teller distortion that alternates from ion to ion. So r²SCAN+rVV10 could have missed a gap that needs such a distortion, or an order of the orbitals or charges.", "The ground state's bands, in r²SCAN+rVV10, touch or overlap only slightly, and that functional can close a real gap.", "A further run with spin–orbit coupling ended with markedly other moments than the ground state's, which may or may not be the coupling's doing."]}, "run_times": {"this_property": ["r²SCAN+rVV10 single point with electric field gradients, 2 runs (16 atoms, spin-polarised): 2.5 min (6×6×6 k-mesh) and 4.1 min (448 k-points) on 16 vCPUs (Intel Xeon)."]}}